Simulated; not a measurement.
{"title": "Selective deposition: WF₆ [tungsten hexafluoride] on a layer of the inhibitor SiMe₃(NMe₂) [(dimethylamino)trimethylsilane] on amorphous SiO₂ with 4.1 OH per nm²", "layer": {"each_molecule_binds_by": "SiMe₃(NMe₂) + H* → SiC₃H₉* + C₂H₇N", "molecules_in_the_full_cell": 4, "molecules_per_nm2": 2.8, "note": "The layer is taken as given here, whether or not it would form and last at a process's temperature."}, "notation": "A star marks what is bound to the surface, and an inhibitor's group is written as its formula in square brackets.", "series": [{"series": "Selective deposition: WF₆ [tungsten hexafluoride] on a layer of SiMe₃(NMe₂) [(dimethylamino)trimethylsilane] on each surface", "what_changes": "the surface"}, {"series": "Selective deposition: each precursor on a layer of SiMe₃(NMe₂) [(dimethylamino)trimethylsilane] on amorphous SiO₂ with 4.1 OH per nm²", "what_changes": "the precursor"}, {"series": "Selective deposition: WF₆ [tungsten hexafluoride] on a layer of each inhibitor on amorphous SiO₂ with 4.1 OH per nm²", "what_changes": "the inhibitor"}], "method": {"slab": "The slab was cut from a glass that the learned potential PET-MAD-S 1.6 quenched from the melt, and that r²SCAN+rVV10 relaxed to zero stress. Its lower part is held, and the cut bonds there are capped with H or OH. That potential chose which silanols to condense, and annealed the top, and r²SCAN+rVV10 then chose among several forms. Learned potentials proposed the layer's packing. For this record DFT relaxed all but the 34 held atoms of the slab's 149 (Si₃₃C₁₂H₄₄O₆₀), in a periodic cell of 12.05 by 12.04 Å at 91° (1.45 nm²) that is 30 Å high. Those atoms and that height are the full layer's.", "dft": "Plane-wave PAW DFT, with a cutoff of 570 eV (around which the plane waves fade out), the Γ point alone, Gaussian smearing of 0.01 eV and a dipole correction. Each gas is one molecule in a box, at the same cutoff. Structures were converged on r²SCAN+rVV10's own forces, to 0.05 eV/Å, or at worst 0.1, unless a doubt says otherwise, by our optimiser, in which a learned potential only chooses the next point. Each energy is then a single point with a search for lower electronic states, magnetic ones included. The values in HSE06-D3(BJ), optB88-vdW, rev-vdW-DF2 and ωB97M-V are such single points on r²SCAN+rVV10's structures, and not those methods' own minima or saddles. The values on a finer k-mesh are single points on the same structures.", "search": "The structures were proposed by the potential PET-MAD (PET-MAD-S 1.6, learned from r²SCAN without spin), with D3(BJ) added. For binding, the whole precursor was dropped on the layer from up to 32 starts, and the lowest were briefly annealed with the layer. A reaction's own start counts as bound too, unless the potential's way in to it has a hump that would hinder it. A lower start behind such a hump is noted, or listed as a reaction if it binds by over 1.8 eV. Each search's energies count from the lowest, in DFT, of a few forms of the layer alone, among them any lower one that it had itself made. These reactions were searched, unless a note says otherwise: the sort that is fastest on the clean face and up to two others, at the roomiest places that the layer leaves, and the likeliest of a few sorts of attack on the inhibitor. For each, the precursor was lowered into the layer from up to 32 starts, held with its bonds half made, and annealed. The lowest structures were climbed to saddles, or scanned along those bonds. Where the top was low, the precursor was also drawn back out by stages, to look for a higher point on its way in. DFT then converged the best path's top and its products, but didn't follow the path between them. A saddle has a negative curvature in DFT along the reacting bonds, and may have soft unstable motions besides. Where none was reached, the top is a structure that springs held, without the springs' energy, which can lie above or below the true saddle. Where the way in has a top too, the values are for the one whose free energy at 500 K is estimated to be higher, and each rate takes whichever is higher by its own method and temperature. A second learned potential also annealed some of the best structures, and its structure is used where DFT found that clearly lower. A lower pose or path, or another reaction altogether, may exist.", "states": "All of these are r²SCAN+rVV10's, unless a key names another method. An atom's number is its place in the cell, and a bonded neighbour is any atom within about 1.3 times the sum of the covalent radii, which at a saddle can be a mere contact. Energies count from the surface before the step, with any arriving gas far away. A slab's gap and edges are those of the whole thin slab at its k-points, surface states and underside included, so they aren't the material's own. The dipole is the whole cell's, and is positive where its positive end is on top. The room above a site is the mean distance to the inhibitors' nearest heavy atom from points 1.5, 3 and 4.5 Å above it, each counted up to 6 Å. Positions are those of the precursor and the atoms that hold it, with the vacuum along +z.", "rates": "Rates are by transition-state theory, from each named method's energies on r²SCAN+rVV10's structures, with a value for each temperature. The spread is the range of the methods' logarithms. rev-vdW-DF2 and optB88-vdW are close kin, so their agreement shows little. Gases are ideal, with their translation, rigid rotation, symmetry number and spin. Calculated vibrations are r²SCAN+rVV10's harmonic ones, of the whole molecule and of the surface's light atoms that it engages. A small imaginary one counts as real, and any under 50 cm⁻¹ is raised to that. Vibrations from the clean face are r²SCAN+rVV10's harmonic ones for the same sort of state without the inhibitor, so they leave out any entropy that crowding takes. Estimated vibrations come from a rule of ours, which turns a gas's rigid motions into soft vibrations and is fitted to calculated ones, so their prefactors are only typical ones. On 919 calculated states, most of them outside that fit, it misses the free energy's thermal part by 12% on average (about 13-fold in a rate at 280 °C), and by far more with bulky ligands, so it's shifted to match a like calculated state where there is one. Every site is taken to cover 0.2 nm², to match the calculated one, to ignore its neighbours and to trap each molecule that strikes it while it's empty. Desorption follows from that by detailed balance. “At once” marks a constant over kT/h, about 10¹³ s⁻¹, where this theory fails and no spread is given. A reaction's rate is how fast an unreacted site is converted for good, if that were its only reaction. A product can fall back until its by-product leaves, or until a further step uses it up, which is assumed to take a second. Only the time that a site spends unreacted is counted, so a rate can exceed that step's. The rate includes the wait for a molecule, so it can't exceed the collisions, and methods that all reach that limit may still differ on the barrier. Tunnelling, other conformers and a weakly bound molecule's free gliding are left out, so the spread isn't the whole error. These are single steps on an ideal face, and not rates of growth."}, "known_errors": ["This method's transition states missed our check against measurements: r²SCAN+rVV10 put 18 of 19, mostly of small molecules on silicon and metals, lower against the gas than experiments do, and was off by 0.38 eV on average (76% of their mean size, or 3.7 decades in a rate at 250 °C), and rev-vdW-DF2 by 0.30 eV (59%). A second check judged r²SCAN+rVV10's mean errors by pass marks that we fixed beforehand. Its measurements are mostly of small molecules, and its desorptions mostly of weakly bound ones, near 200 K. The 55 free-energy barriers to desorption from metals were 22% off, mostly too high, which passes, but is no better than guessing one value for all (rev-vdW-DF2 was 30% off, mostly too low, and misses). Without Au and Ag r²SCAN+rVV10's error is 32%, which would miss. The 31 on bare oxides and graphite were 18% off, which passes (rev-vdW-DF2 was 29% off, and misses). The 20 prefactors of desorption were 1.5 decades off, mostly too high, which only just passes, but is no better than guessing one value for all. The 16 free-energy barriers to a first reaction on metals were 26% off, mostly too low, which misses (rev-vdW-DF2 was 26% off, mostly too low, and misses). The 14 free-energy barriers to a layer's decomposition on metals were 51% off, mostly too high, which misses, and is no better than guessing one value for all (rev-vdW-DF2 was 50% off, and misses). The worst was four times too high, in a perfect layer that left its fragments no free site, and 3 more layers gave no value. The 10 chances that a precursor reacts at a collision were 4.2 decades off, too high in 8, which misses, and is no better than guessing one value for all (rev-vdW-DF2 was 4.0 decades off, too high in 8, and misses). About half of those references are our estimates from the dose that saturates a face, whereas the calculation is for its best site. The 12 chances that H₂ or CH₄ reacts at a collision with a metal were 1.6 decades off, too high in 12, which passes (rev-vdW-DF2 was 1.0 decades off, too high in 10, and passes). The 43 full layers' densities were 27% off, which misses. On metals the outcome was right for 42 of 43 molecules that react on heating, and 18 of 27 that leave whole, which misses. Another 5 of its slowest cases hadn't ended. No rate was checked for a precursor of Mo, Ru or Hf, on a native oxide, or for any precursor on a layer.", "The layer is one packing in a small periodic cell, on an ideal slab, and a missing molecule repeats in every cell. A real layer has a range of gaps, and boundaries and dirt, and can spread aside to make room. A co-reactant can also change it, as by hydrolysing a silane's remaining ligands. So these numbers don't say whether a real film grows. No barrier in a layer has been checked against a measurement.", "Forty cases on layers were searched again, from another seed and with twice the effort. In r²SCAN+rVV10, 76 bound states moved by 0.06 eV on average (5% of the binding), and three were lower by 0.2 to 0.9 eV. 126 reactions' tops moved by 0.15 eV (13% of their mean distance from the gas's level): 12 were lower by 0.2 to 1.3 eV, and 14 higher by 0.2 to 1.0. So the fastest rate at 250 °C moved over a hundredfold on 17 of 75 faces. Both searches share their potentials and their rules for sites, and can miss the same path.", "Outside the rates, energies are electronic ones, extrapolated to no smearing, with no zero-point, thermal or entropy terms and no spin–orbit coupling. They hold for this slab and coverage, and the slab's size wasn't varied for this case.", "These are calculated steps on ideal slabs, and no forecast of whether or where a film grows, even where the methods agree. A rule that we built on such steps called 22 of 50 published cases of selective deposition rightly (44%), where always saying “no selectivity” gets 25.", "The SiO₂ slab isn't in its lowest form. The values here count from the slab as it was prepared, unless they say otherwise."], "doubts": ["This is one patch of 1.5 nm² of one glass, whose sites differ from each other and from other patches'. It has strained small rings, and hollows about 5 Å deep."], "on_the_full_layer": {"doubts": ["Some of these results are doubtful; see the notes after them."], "the_layer_alone": {"room_above_the_roomiest_site_Å": 3.2, "gap_eV": {"r²SCAN+rVV10": 5.7, "HSE06-D3(BJ)": 6.59}, "band_edges_from_the_vacuum_eV": {"r²SCAN+rVV10": {"highest_filled": -6.93, "lowest_empty": -1.22}, "HSE06-D3(BJ)": {"highest_filled": -7.57, "lowest_empty": -0.97}}, "dipole_e_Å": 0.06}, "binding": {"value": {"quantity": "adsorption energy of the whole precursor, which is negative where it binds", "eV": {"r²SCAN+rVV10": -0.34, "HSE06-D3(BJ)": -0.39, "optB88-vdW": -0.43, "rev-vdW-DF2": -0.26, "ωB97M-V": -0.34, "r²SCAN+rVV10 on a finer k-mesh": -0.34}, "agreement": "The slab's 5 methods with dispersion agree on the sign, and span 0.17 eV, or 50% of r²SCAN+rVV10's value."}, "held_by": "no bond or hydrogen bond, going by distances", "shortest_distances_Å": {"its F to an inhibitor's H": 2.63}, "height_of_its_W_above_the_undisturbed_layer's_highest_heavy_atom_Å": 1.2, "bader_charge_of_the_bound_molecule_e": -0.04}, "reactions": [{"sort": "exchange of its F with the face's O–H", "equation": "O–H* + WF₆ → O–WF₅* + HF", "outcome": "DFT converged a saddle, which in the learned potential leads from the whole precursor to the products. On the way in between the inhibitors, the potential found no hump that lay above both its own top of the reaction and a level 1.1 eV under the gas.", "values": [{"quantity": "energy of the saddle, from the layer and the gas apart", "eV": {"r²SCAN+rVV10": 1.47, "HSE06-D3(BJ)": 1.73, "optB88-vdW": 1.48, "rev-vdW-DF2": 1.73, "ωB97M-V": 1.54, "r²SCAN+rVV10 on a finer k-mesh": 1.47}, "agreement": "The slab's 5 methods with dispersion agree on the sign, and span 0.26 eV, or 18% of r²SCAN+rVV10's value."}, {"quantity": "barrier, from the bound precursor to the saddle", "eV": {"r²SCAN+rVV10": 1.81, "HSE06-D3(BJ)": 2.12, "optB88-vdW": 1.91, "rev-vdW-DF2": 1.99, "ωB97M-V": 1.88, "r²SCAN+rVV10 on a finer k-mesh": 1.82}, "agreement": "The slab's 5 methods with dispersion span 0.31 eV, or 17% of r²SCAN+rVV10's value."}, {"quantity": "that top less the same reaction's on the clean face, each from its own reactants apart, in its own cell and at its own best site, which needn't be the same one", "eV": {"r²SCAN+rVV10": 1.52, "HSE06-D3(BJ)": 1.64, "optB88-vdW": 1.37, "rev-vdW-DF2": 1.53, "ωB97M-V": 1.45}, "agreement": "The slab's 5 methods with dispersion agree on the sign, and span 0.27 eV, or 18% of r²SCAN+rVV10's value."}, {"quantity": "reaction energy with all the products on the surface, from the layer and the gas apart", "eV": {"r²SCAN+rVV10": 0.47, "HSE06-D3(BJ)": 0.57, "optB88-vdW": 0.42, "rev-vdW-DF2": 0.71, "ωB97M-V": 0.42, "r²SCAN+rVV10 on a finer k-mesh": 0.48}, "agreement": "The slab's 5 methods with dispersion agree on the sign, and span 0.29 eV, or 62% of r²SCAN+rVV10's value."}, {"quantity": "reaction energy with its last product in the gas, from the layer and the gas apart", "eV": {"r²SCAN+rVV10": 0.94, "HSE06-D3(BJ)": 0.87, "optB88-vdW": 0.87, "rev-vdW-DF2": 1.07, "ωB97M-V": 0.84, "r²SCAN+rVV10 on a finer k-mesh": 0.94}, "agreement": "The slab's 5 methods with dispersion agree on the sign, and span 0.23 eV, or 24% of r²SCAN+rVV10's value."}], "states": [{"state": "the reaction's top", "energy_eV": 1.47, "lengths_Å": {"H95–F152": 1.08, "W150–O94": 2.03, "O94–H95": 1.28, "W150–F152": 2.22}, "height_of_its_W_above_the_undisturbed_layer's_highest_heavy_atom_Å": -0.7, "bonded_neighbours_Å": {"O94": "Si72 1.66, W150 2.03", "H95": "F152 1.08", "W150": "F156 1.84, F151 1.85, F155 1.85, F154 1.85, F153 1.86, F152 2.22, O94 2.03", "F152": "H95 1.08, W150 2.22"}, "bader_charges_e": {"O94": -1.39, "H95": 0.7, "W150": 3.44, "F152": -0.71}, "gap_eV": {"r²SCAN+rVV10": 2.08, "HSE06-D3(BJ)": 3.01}, "dipole_e_Å": -0.43}, {"state": "the products on the surface", "energy_eV": 0.47, "lengths_Å": {"H95–F152": 0.94, "W150–O94": 1.84, "O94–H95": 3.64, "W150–F152": 3.82}, "height_of_its_W_above_the_undisturbed_layer's_highest_heavy_atom_Å": -0.7, "bonded_neighbours_Å": {"O94": "Si72 1.67, W150 1.84", "H95": "F152 0.94", "W150": "F156 1.84, F155 1.85, F154 1.85, F153 1.85, F151 1.86, O94 1.84", "F152": "H95 0.94"}, "bader_charges_e": {"O94": -1.28, "H95": 0.73, "W150": 3.44, "F152": -0.77}, "gap_eV": {"r²SCAN+rVV10": 2.7, "HSE06-D3(BJ)": 3.65}, "dipole_e_Å": -0.55}, {"state": "the surface without what leaves", "energy_eV": 0.94, "lengths_Å": {"W150–O94": 1.85}, "height_of_its_W_above_the_undisturbed_layer's_highest_heavy_atom_Å": -0.7, "bonded_neighbours_Å": {"O94": "Si72 1.67, W150 1.85", "W150": "F156 1.84, F155 1.85, F154 1.85, F153 1.85, F151 1.86, O94 1.85"}, "bader_charges_e": {"O94": -1.29, "W150": 3.44}, "gap_eV": {"r²SCAN+rVV10": 2.55, "HSE06-D3(BJ)": 3.49}, "dipole_e_Å": -0.41}]}, {"sort": "scission of its W–F bond", "equation": "WF₆ → WF₅* + F*"}, {"sort": "an attack across the Si–O bond that anchors the inhibitor", "equation": "O–[C₃H₉Si]* + WF₆ → O–WF₅* + [C₃H₉Si]F"}], "rates": {"celsius": [250, 400, 550], "gas_pressure_Pa": 10, "log10_collisions_with_a_site_per_second": [4.1, 4.1, 4.0], "the_whole_molecule": {"vibrations": "estimated", "entropy_of_adsorption_J_per_mol_K_at_400_C_and_1_bar": -146, "desorption": {"log10_rate_constant_per_second": {"r²SCAN+rVV10": ["at once", "at once", "at once"], "rev-vdW-DF2": ["at once", "at once", "at once"], "optB88-vdW": [12.7, "at once", "at once"], "HSE06-D3(BJ)": ["at once", "at once", "at once"], "ωB97M-V": ["at once", "at once", "at once"]}}, "log10_share_of_sites_taken_if_it_did_not_react": {"r²SCAN+rVV10": [-9.4, -9.9, -10.2], "rev-vdW-DF2": [-10.2, -10.5, -10.7], "optB88-vdW": [-8.6, -9.3, -9.7], "HSE06-D3(BJ)": [-9.0, -9.6, -9.9], "ωB97M-V": [-9.5, -10.0, -10.3], "spread": [1.6, 1.2, 1.0]}}, "reactions": [{"equation": "O–H* + WF₆ → O–WF₅* + HF", "vibrations": "from the clean face and estimated", "over_its_transition_state_from_the_bound_molecule": {"log10_prefactor_per_second_at_400_C": 10.6, "log10_rate_constant_per_second": {"r²SCAN+rVV10": [-5.9, -2.2, 0.1], "rev-vdW-DF2": [-7.7, -3.6, -1.0], "optB88-vdW": [-6.9, -3.0, -0.5], "HSE06-D3(BJ)": [-8.8, -4.5, -1.7], "ωB97M-V": [-6.5, -2.7, -0.3], "spread": [2.9, 2.3, 1.8]}}, "log10_rate_per_site_per_second_if_it_were_the_only_reaction": {"r²SCAN+rVV10": [-15.3, -12.2, -10.1], "rev-vdW-DF2": [-17.8, -14.1, -11.7], "optB88-vdW": [-15.4, -12.2, -10.2], "HSE06-D3(BJ)": [-17.8, -14.1, -11.7], "ωB97M-V": [-16.0, -12.7, -10.6], "spread": [2.5, 1.9, 1.6]}}, {"equation": "WF₆ → WF₅* + F*"}, {"equation": "O–[C₃H₉Si]* + WF₆ → O–WF₅* + [C₃H₉Si]F, where the inhibitor's group is in square brackets", "vibrations": "estimated", "over_its_transition_state_from_the_bound_molecule": {"log10_prefactor_per_second_at_400_C": 10.6, "arrhenius_activation_energy_eV_at_400_C": {"r²SCAN+rVV10": 1.43, "rev-vdW-DF2": 1.65, "optB88-vdW": 1.55, "HSE06-D3(BJ)": 1.73, "ωB97M-V": 1.38}, "log10_rate_constant_per_second": {"r²SCAN+rVV10": [-3.2, -0.1, 1.9], "rev-vdW-DF2": [-5.2, -1.7, 0.6], "optB88-vdW": [-4.3, -1.0, 1.1], "HSE06-D3(BJ)": [-6.0, -2.3, 0.0], "ωB97M-V": [-2.7, 0.3, 2.2], "spread": [3.3, 2.6, 2.2]}}, "log10_reverse_rate_constant_per_second": {"r²SCAN+rVV10": [-2.2, 1.3, 3.5], "rev-vdW-DF2": [-1.9, 1.5, 3.6], "optB88-vdW": [-2.1, 1.3, 3.5], "HSE06-D3(BJ)": [-3.8, 0.0, 2.4], "ωB97M-V": [-1.9, 1.4, 3.6], "spread": [1.9, 1.5, 1.2]}, "desorption_of_its_by_product": "at once", "log10_chance_that_a_colliding_molecule_reacts_before_it_leaves": {"r²SCAN+rVV10": [-16.7, -14.1, -12.4], "rev-vdW-DF2": [-19.5, -16.3, -14.2], "optB88-vdW": [-17.0, -14.3, -12.6], "HSE06-D3(BJ)": [-19.1, -16.0, -13.9], "ωB97M-V": [-16.3, -13.8, -12.1], "spread": [3.2, 2.5, 2.1]}, "log10_rate_per_site_per_second_if_it_were_the_only_reaction": {"r²SCAN+rVV10": [-12.6, -10.0, -8.4], "rev-vdW-DF2": [-15.4, -12.2, -10.2], "optB88-vdW": [-12.9, -10.3, -8.6], "HSE06-D3(BJ)": [-15.0, -11.9, -9.9], "ωB97M-V": [-12.2, -9.7, -8.1], "spread": [3.2, 2.5, 2.1]}}]}, "notes_on_the_results": {"doubts": ["D3's coefficients for W switch near these structures, by a step of about 0.08 eV for each such atom, so HSE06-D3(BJ)'s values are less sure."]}}, "on_the_layer_with_one_molecule_missing": {"the_layer_alone": {"room_above_the_roomiest_site_Å": 4.3, "gap_eV": {"r²SCAN+rVV10": 5.64, "HSE06-D3(BJ)": 6.53}, "band_edges_from_the_vacuum_eV": {"r²SCAN+rVV10": {"highest_filled": -7.07, "lowest_empty": -1.43}, "HSE06-D3(BJ)": {"highest_filled": -7.71, "lowest_empty": -1.18}}, "dipole_e_Å": -0.1}, "binding": {"value": {"quantity": "adsorption energy of the whole precursor, which is negative where it binds", "eV": {"r²SCAN+rVV10": -0.41, "HSE06-D3(BJ)": -0.47, "optB88-vdW": -0.51, "rev-vdW-DF2": -0.31, "ωB97M-V": -0.39, "r²SCAN+rVV10 on a finer k-mesh": -0.41}, "agreement": "The slab's 5 methods with dispersion agree on the sign, and span 0.20 eV, or 49% of r²SCAN+rVV10's value."}, "held_by": "no bond or hydrogen bond, going by distances", "shortest_distances_Å": {"its F to an inhibitor's H": 2.37}, "height_of_its_W_above_the_undisturbed_layer's_highest_heavy_atom_Å": 0.2, "bader_charge_of_the_bound_molecule_e": -0.04}, "reactions": [{"sort": "exchange of its F with the face's O–H", "equation": "O–H* + WF₆ → O–WF₅* + HF", "outcome": "DFT converged a saddle, which in the learned potential leads from the whole precursor to the products. On the way in between the inhibitors, the potential found no hump that lay above both its own top of the reaction and a level 1.1 eV under the gas.", "values": [{"quantity": "energy of the saddle, from the layer and the gas apart", "eV": {"r²SCAN+rVV10": 0.56, "HSE06-D3(BJ)": 0.7, "optB88-vdW": 0.64, "rev-vdW-DF2": 0.8, "ωB97M-V": 0.67, "r²SCAN+rVV10 on a finer k-mesh": 0.56}, "agreement": "The slab's 5 methods with dispersion agree on the sign, and span 0.24 eV, or 43% of r²SCAN+rVV10's value."}, {"quantity": "barrier, from the bound precursor to the saddle", "eV": {"r²SCAN+rVV10": 0.97, "HSE06-D3(BJ)": 1.17, "optB88-vdW": 1.14, "rev-vdW-DF2": 1.11, "ωB97M-V": 1.07, "r²SCAN+rVV10 on a finer k-mesh": 0.97}, "agreement": "The slab's 5 methods with dispersion span 0.20 eV, or 21% of r²SCAN+rVV10's value."}, {"quantity": "that top less the same reaction's on the clean face, each from its own reactants apart, in its own cell and at its own best site, which needn't be the same one", "eV": {"r²SCAN+rVV10": 0.61, "HSE06-D3(BJ)": 0.62, "optB88-vdW": 0.53, "rev-vdW-DF2": 0.6, "ωB97M-V": 0.58}, "agreement": "The slab's 5 methods with dispersion agree on the sign, and span 0.09 eV, or 15% of r²SCAN+rVV10's value."}, {"quantity": "reaction energy with all the products on the surface, from the layer and the gas apart", "eV": {"r²SCAN+rVV10": 0.0, "HSE06-D3(BJ)": 0.14, "optB88-vdW": 0.12, "rev-vdW-DF2": 0.3, "ωB97M-V": 0.1, "r²SCAN+rVV10 on a finer k-mesh": 0.0}, "agreement": "The slab's 5 methods with dispersion span 0.30 eV."}, {"quantity": "reaction energy with its last product in the gas, from the layer and the gas apart", "eV": {"r²SCAN+rVV10": 0.14, "HSE06-D3(BJ)": 0.03, "optB88-vdW": 0.09, "rev-vdW-DF2": 0.25, "ωB97M-V": 0.09, "r²SCAN+rVV10 on a finer k-mesh": 0.14}, "agreement": "The slab's 5 methods with dispersion agree on the sign, and span 0.22 eV, or 157% of r²SCAN+rVV10's value."}], "states": [{"state": "the reaction's top", "energy_eV": 0.56, "lengths_Å": {"H98–F140": 1.11, "W138–O97": 2.05, "O97–H98": 1.28, "W138–F140": 2.16}, "height_of_its_W_above_the_undisturbed_layer's_highest_heavy_atom_Å": -0.4, "bonded_neighbours_Å": {"O97": "Si79 1.65, W138 2.05", "H98": "F140 1.11", "W138": "F139 1.84, F144 1.85, F141 1.85, F143 1.85, F142 1.86, F140 2.16, O97 2.05", "F140": "H98 1.11, W138 2.16"}, "bader_charges_e": {"O97": -1.41, "H98": 0.7, "W138": 3.44, "F140": -0.69}, "gap_eV": {"r²SCAN+rVV10": 2.35, "HSE06-D3(BJ)": 3.29}, "dipole_e_Å": -0.37}, {"state": "the products on the surface", "energy_eV": 0.0, "lengths_Å": {"H98–F140": 1.03, "W138–O97": 1.89, "O97–H98": 2.5, "W138–F140": 2.26}, "height_of_its_W_above_the_undisturbed_layer's_highest_heavy_atom_Å": -0.6, "bonded_neighbours_Å": {"O97": "Si79 1.62, W138 1.89", "H98": "F140 1.03", "W138": "F143 1.85, F144 1.86, F142 1.87, F141 1.87, F139 1.87, F140 2.26, O97 1.89", "F140": "H98 1.03, W138 2.26"}, "bader_charges_e": {"O97": -1.38, "H98": 0.72, "W138": 3.44, "F140": -0.74}, "gap_eV": {"r²SCAN+rVV10": 2.93, "HSE06-D3(BJ)": 3.88}, "dipole_e_Å": -0.6}, {"state": "the surface without what leaves", "energy_eV": 0.14, "lengths_Å": {"W138–O97": 1.84}, "height_of_its_W_above_the_undisturbed_layer's_highest_heavy_atom_Å": -0.5, "bonded_neighbours_Å": {"O97": "Si79 1.65, W138 1.84", "W138": "O97 1.84, F143 1.84, F144 1.85, F142 1.85, F141 1.85, F139 1.86"}, "bader_charges_e": {"O97": -1.31, "W138": 3.46}, "gap_eV": {"r²SCAN+rVV10": 2.64, "HSE06-D3(BJ)": 3.58}, "dipole_e_Å": -0.4}], "positions_Å": {"the reaction's top": "Si79 11.22 6.62 14.82; O97 11.50 5.44 15.94; H98 10.63 4.74 16.54; W138 12.32 5.59 17.81; F139 13.32 6.67 18.92; F140 10.54 4.39 17.59; F141 13.10 3.94 17.52; F142 13.71 6.17 16.72; F143 11.95 4.86 19.46; F144 11.03 6.89 17.97"}}, {"sort": "scission of its W–F bond", "equation": "WF₆ → WF₅* + F*", "outcome": "DFT converged a saddle, which in the learned potential leads from the whole precursor to the products. On the way in between the inhibitors, the potential found no hump that lay above both its own top of the reaction and a level 1.1 eV under the gas.", "doubts": ["Some of these results are doubtful; see the notes after them."], "values": [{"quantity": "energy of the saddle, from the layer and the gas apart", "eV": {"r²SCAN+rVV10": 0.18, "HSE06-D3(BJ)": 0.33, "optB88-vdW": 0.25, "rev-vdW-DF2": 0.49, "ωB97M-V": 0.23, "r²SCAN+rVV10 on a finer k-mesh": 0.18}, "agreement": "The slab's 5 methods with dispersion agree on the sign, and span 0.31 eV, or 172% of r²SCAN+rVV10's value."}, {"quantity": "barrier, from the bound precursor to the saddle", "eV": {"r²SCAN+rVV10": 0.59, "HSE06-D3(BJ)": 0.8, "optB88-vdW": 0.76, "rev-vdW-DF2": 0.8, "ωB97M-V": 0.62, "r²SCAN+rVV10 on a finer k-mesh": 0.59}, "agreement": "The slab's 5 methods with dispersion span 0.21 eV, or 36% of r²SCAN+rVV10's value."}, {"quantity": "that top less the same reaction's on the clean face, each from its own reactants apart, in its own cell and at its own best site, which needn't be the same one", "eV": {"r²SCAN+rVV10": -0.1, "HSE06-D3(BJ)": -0.11, "optB88-vdW": -0.14, "rev-vdW-DF2": -0.06, "ωB97M-V": -0.1}, "agreement": "The slab's 5 methods with dispersion agree on the sign, and span 0.08 eV, about a value near zero."}, {"quantity": "reaction energy with all the products on the surface, from the layer and the gas apart", "eV": {"r²SCAN+rVV10": -0.67, "HSE06-D3(BJ)": -0.61, "optB88-vdW": -0.67, "rev-vdW-DF2": -0.41, "ωB97M-V": -0.64, "r²SCAN+rVV10 on a finer k-mesh": -0.67}, "agreement": "The slab's 5 methods with dispersion agree on the sign, and span 0.26 eV, or 39% of r²SCAN+rVV10's value."}], "states": [{"state": "the reaction's top", "energy_eV": 0.18, "lengths_Å": {"W138–O80": 1.93, "F139–Si75": 1.66, "W138–F139": 2.3, "O80–Si75": 2.27}, "height_of_its_W_above_the_undisturbed_layer's_highest_heavy_atom_Å": -0.8, "bonded_neighbours_Å": {"Si75": "O73 1.61, O64 1.63, O89 1.64, O80 2.27, F139 1.66", "O80": "Si79 1.65, Si75 2.27, W138 1.93", "W138": "F143 1.84, F140 1.85, F141 1.86, F142 1.86, F144 1.87, F139 2.30, O80 1.93", "F139": "Si75 1.66, W138 2.30"}, "bader_charges_e": {"Si75": 3.36, "O80": -1.4, "W138": 3.43, "F139": -0.83}, "gap_eV": {"r²SCAN+rVV10": 2.56, "HSE06-D3(BJ)": 3.49}, "dipole_e_Å": -0.37}, {"state": "the products on the surface", "energy_eV": -0.67, "lengths_Å": {"W138–O80": 1.84, "F139–Si75": 1.57, "W138–F139": 3.16, "O80–Si75": 3.29}, "height_of_its_W_above_the_undisturbed_layer's_highest_heavy_atom_Å": -0.5, "bonded_neighbours_Å": {"Si75": "F139 1.57, O73 1.60, O64 1.61, O89 1.63", "O80": "Si79 1.66, W138 1.84", "W138": "F143 1.84, F142 1.84, F140 1.85, F141 1.86, F144 1.86, O80 1.84", "F139": "Si75 1.57"}, "bader_charges_e": {"Si75": 3.37, "O80": -1.32, "W138": 3.45, "F139": -0.87}, "gap_eV": {"r²SCAN+rVV10": 2.6, "HSE06-D3(BJ)": 3.54}, "dipole_e_Å": -0.48}], "notes_on_the_results": {"doubts": ["Its saddle is so flat that the precursor's and the reacting atoms' vibrations show no unstable mode, so it may be only a shoulder."]}}, {"sort": "an attack across the Si–O bond that anchors the inhibitor", "equation": "O–[C₃H₉Si]* + WF₆ → O–WF₅* + [C₃H₉Si]F"}], "rates": {"celsius": [250, 400, 550], "gas_pressure_Pa": 10, "log10_collisions_with_a_site_per_second": [4.1, 4.1, 4.0], "the_whole_molecule": {"vibrations": "estimated", "entropy_of_adsorption_J_per_mol_K_at_400_C_and_1_bar": -146, "desorption": {"log10_rate_constant_per_second": {"r²SCAN+rVV10": [12.9, "at once", "at once"], "rev-vdW-DF2": ["at once", "at once", "at once"], "optB88-vdW": [12.0, 12.8, "at once"], "HSE06-D3(BJ)": [12.4, 13.1, "at once"], "ωB97M-V": ["at once", "at once", "at once"]}}, "log10_share_of_sites_taken_if_it_did_not_react": {"r²SCAN+rVV10": [-8.8, -9.5, -9.8], "rev-vdW-DF2": [-9.7, -10.2, -10.4], "optB88-vdW": [-7.9, -8.7, -9.2], "HSE06-D3(BJ)": [-8.2, -9.0, -9.5], "ωB97M-V": [-9.0, -9.6, -9.9], "spread": [1.8, 1.5, 1.2]}}, "reactions": [{"equation": "O–H* + WF₆ → O–WF₅* + HF", "vibrations": "calculated and from the clean face and estimated", "over_its_transition_state_from_the_bound_molecule": {"log10_prefactor_per_second_at_400_C": 11.5, "arrhenius_activation_energy_eV_at_400_C": {"r²SCAN+rVV10": 0.87, "rev-vdW-DF2": 1.01, "optB88-vdW": 1.04, "HSE06-D3(BJ)": 1.07, "ωB97M-V": 0.97}, "log10_rate_constant_per_second": {"r²SCAN+rVV10": [3.1, 5.0, 6.2], "rev-vdW-DF2": [1.8, 3.9, 5.3], "optB88-vdW": [1.5, 3.7, 5.1], "HSE06-D3(BJ)": [1.2, 3.5, 5.0], "ωB97M-V": [2.2, 4.3, 5.6], "spread": [1.9, 1.5, 1.2]}}, "log10_reverse_rate_constant_per_second": {"r²SCAN+rVV10": [7.0, 8.0, 8.7], "rev-vdW-DF2": [7.6, 8.5, 9.1], "optB88-vdW": [7.5, 8.4, 9.0], "HSE06-D3(BJ)": [7.0, 8.0, 8.7], "ωB97M-V": [6.9, 8.0, 8.6], "spread": [0.7, 0.5, 0.5]}, "desorption_of_its_by_product": "at once", "log10_chance_that_a_colliding_molecule_reacts_before_it_leaves": {"r²SCAN+rVV10": [-9.8, -8.5, -7.7], "rev-vdW-DF2": [-12.1, -10.3, -9.1], "optB88-vdW": [-10.5, -9.1, -8.1], "HSE06-D3(BJ)": [-11.2, -9.6, -8.5], "ωB97M-V": [-10.9, -9.4, -8.4], "spread": [2.3, 1.8, 1.4]}, "log10_rate_per_site_per_second_if_it_were_the_only_reaction": {"r²SCAN+rVV10": [-5.7, -4.5, -3.7], "rev-vdW-DF2": [-8.0, -6.2, -5.1], "optB88-vdW": [-6.4, -5.0, -4.1], "HSE06-D3(BJ)": [-7.0, -5.5, -4.5], "ωB97M-V": [-6.7, -5.3, -4.3], "spread": [2.3, 1.7, 1.4]}}, {"equation": "WF₆ → WF₅* + F*", "note": "By r²SCAN+rVV10 at 250 °C its product mostly falls back, so its rate rests on the assumed further step, and would be higher if that is quicker.", "vibrations": "estimated", "over_its_transition_state_from_the_bound_molecule": {"log10_prefactor_per_second_at_400_C": 10.6, "log10_rate_constant_per_second": {"r²SCAN+rVV10": [5.9, 6.9, 7.6], "rev-vdW-DF2": [3.9, 5.4, 6.3], "optB88-vdW": [4.2, 5.7, 6.6], "HSE06-D3(BJ)": [3.9, 5.4, 6.3], "ωB97M-V": [5.6, 6.7, 7.4], "spread": [2.0, 1.5, 1.3]}}, "log10_rate_per_site_per_second_if_it_were_the_only_reaction": {"r²SCAN+rVV10": [-7.5, -9.0, -9.9], "rev-vdW-DF2": [-9.9, -10.9, -11.5], "optB88-vdW": [-7.5, -9.0, -9.9], "HSE06-D3(BJ)": [-8.0, -9.4, -10.3], "ωB97M-V": [-7.8, -9.2, -10.1], "spread": [2.4, 1.9, 1.6]}}, {"equation": "O–[C₃H₉Si]* + WF₆ → O–WF₅* + [C₃H₉Si]F, where the inhibitor's group is in square brackets", "vibrations": "estimated", "over_its_transition_state_from_the_bound_molecule": {"log10_prefactor_per_second_at_400_C": 11.5, "log10_rate_constant_per_second": {"r²SCAN+rVV10": [-4.6, -1.0, 1.2], "rev-vdW-DF2": [-7.6, -3.4, -0.7], "optB88-vdW": [-7.2, -3.0, -0.4], "HSE06-D3(BJ)": [-8.8, -4.3, -1.4], "ωB97M-V": [-4.4, -0.9, 1.4], "spread": [4.4, 3.4, 2.8]}}, "log10_rate_per_site_per_second_if_it_were_the_only_reaction": {"r²SCAN+rVV10": [-13.5, -10.5, -8.6], "rev-vdW-DF2": [-17.3, -13.5, -11.1], "optB88-vdW": [-15.0, -11.7, -9.6], "HSE06-D3(BJ)": [-17.0, -13.3, -10.9], "ωB97M-V": [-13.4, -10.5, -8.6], "spread": [3.9, 3.0, 2.5]}}]}}, "run_times": ["annealing of the layer with the learned potential PET-MAD and D3(BJ), 2 runs (137 to 149 atoms): 374 to 556 s each on 16 vCPUs (AMD EPYC).", "search for the precursor's poses on the layer with the learned potential PET-MAD and D3(BJ), 2 runs (144 to 156 atoms): 505 to 776 s each on 16 vCPUs (AMD EPYC, Intel Xeon).", "search for the precursor's reaction in the layer with the learned potential PET-MAD and D3(BJ), 6 runs (144 to 156 atoms): 1,877 to 2,877 s each on 16 vCPUs (AMD EPYC, Intel Xeon).", "r²SCAN+rVV10 relaxation of a molecule in the DFT code, with the learned potential PET-MAD choosing the steps, 4 runs (2 to 14 atoms): 23 to 70 s each on 8 vCPUs (AMD EPYC, Intel Xeon).", "r²SCAN+rVV10 single point of a molecule in the DFT code, with a search for lower electronic states, 8 runs (2 to 14 atoms): 26 to 89 s each on 8 vCPUs (AMD EPYC, Intel Xeon).", "r²SCAN+rVV10 relaxation, with the learned potential PET-MAD choosing the steps, 24 runs (130 to 156 atoms): 33 to 250 s each on 16 vCPUs (AMD EPYC, Intel Xeon).", "anneals by molecular dynamics, and relaxations with a learned potential, and not DFT, 10 runs (144 to 156 atoms): 113 to 148 s each on one shared H100.", "r²SCAN+rVV10 single point, with a search for lower electronic states, 22 runs (130 to 156 atoms): 74 to 310 s each on 16 vCPUs (AMD EPYC, Intel Xeon).", "r²SCAN+rVV10 search for a saddle in the DFT code, with the learned potential PET-MAD choosing the steps, 8 runs (144 to 156 atoms): 80 to 828 s each on 16 vCPUs (AMD EPYC, Intel Xeon).", "rev-vdW-DF2 single point, with a search for lower electronic states, 2 runs (137 to 149 atoms): 62 to 73 s each on 16 vCPUs (AMD EPYC).", "optB88-vdW single point, with a search for lower electronic states, 2 runs (137 to 149 atoms): 64 to 74 s each on 16 vCPUs (AMD EPYC).", "HSE06-D3(BJ) single point, with a search for lower electronic states, 2 runs (137 to 149 atoms): 18 to 19 s each on one H200.", "ωB97M-V single point, with a search for lower electronic states, 2 runs (137 to 149 atoms): 538 to 992 s each on 16 vCPUs (AMD EPYC, Intel Xeon).", "rev-vdW-DF2 single point of a molecule in the DFT code, with a search for lower electronic states, 4 runs (2 to 14 atoms): 18 to 72 s each on 8 vCPUs (AMD EPYC, Intel Xeon).", "optB88-vdW single point of a molecule in the DFT code, with a search for lower electronic states, 4 runs (2 to 14 atoms): 21 to 66 s each on 8 vCPUs (AMD EPYC, Intel Xeon).", "HSE06-D3(BJ) single point of a molecule in the DFT code, with a search for lower electronic states (7 atoms): 13 s on one H200.", "ωB97M-V single point of a molecule in the DFT code, with a search for lower electronic states (7 atoms): 12 s on one H200.", "HSE06-D3(BJ) single point of a molecule in the DFT code, with a search for lower electronic states, 3 runs (2 to 14 atoms): 21 to 93 s each on 8 vCPUs (AMD EPYC, Intel Xeon).", "ωB97M-V single point of a molecule in the DFT code, with a search for lower electronic states, 3 runs (2 to 14 atoms): 140 to 278 s each on 8 vCPUs (Intel Xeon).", "rev-vdW-DF2 single points on 9 structures in the DFT code, with a search for lower electronic states, 2 runs (144 to 156 atoms): 626 to 1,574 s each on 16 vCPUs (Intel Xeon).", "optB88-vdW single points on 9 structures in the DFT code, with a search for lower electronic states, 2 runs (144 to 156 atoms): 1,201 to 1,285 s each on 16 vCPUs (Intel Xeon).", "HSE06-D3(BJ) single points on 9 structures in the DFT code, with a search for lower electronic states, 2 runs (144 to 156 atoms): 2,027 to 5,826 s each on 16 vCPUs (AMD EPYC, Intel Xeon).", "ωB97M-V single points on 9 structures in the DFT code, with a search for lower electronic states, 2 runs (144 to 156 atoms): 4,122 to 4,407 s each on 16 vCPUs (AMD EPYC).", "r²SCAN+rVV10 single points on 9 structures in the DFT code, with a search for lower electronic states, 2 runs (144 to 156 atoms): 1,520 to 5,458 s each on 16 vCPUs (AMD EPYC, Intel Xeon).", "r²SCAN+rVV10 force constants by finite differences in the DFT code, 4 runs (137 to 144 atoms): 153 to 2,193 s each on 16 vCPUs (AMD EPYC, Intel Xeon).", "r²SCAN+rVV10 force constants by finite differences in the DFT code (7 atoms): 205 s on 8 vCPUs (AMD EPYC)."]}